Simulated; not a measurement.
{"step": "Mo((CH3)3CN)2N* → Mo((CH3)3CN)N* + (CH3)3CN*", "face": "β-Mo₂N(001)", "about": "Part of a network of reactions for the thermal atomic layer deposition of Mo2N on itself. The slab was cut from the crystal at rev-vdW-DF2's lattice (a = 4.244, c = 7.987 Å), and is 10.3 Å thick, with its lowest 67% of atoms held and Mo and N outermost. In rev-vdW-DF2 it had the lowest surface energy of 12 endings with the film's own formula, of 8 low-index faces that aren't polar, each in its smallest cell. In rev-vdW-DF2's tests of this slab with Cl, CO and an adatom, a finer k-mesh than the energies' moved an energy of adsorption by up to 0.03 eV (1.3%), a wider cell (where the site was the same) by 0.01 eV (0.4%), and more held layers by 0.01 eV (0.6%), where the percentages are of those energies' mean size. In rev-vdW-DF2 3.5% of the bulk crystal's phonon modes are imaginary, down to 125i cm⁻¹, so it may distort, though this slab didn't. By that functional's static energies this ending would take up more N wherever the film is stable, so a lone fragment here binds to a face that would probably be partly covered. Vibrations are taken on a rigid slab, so by the reduced mass the stretch of a bond to one of its N, other than H's, can be a quarter or more too low. The film is taken to be this form of the crystal, though it may grow in another, or be amorphous.", "method": "Plane-wave PAW DFT in our DFT code. rev-vdW-DF2 made the structures and vibrations, from starts that learned potentials proposed, and r²SCAN+rVV10, optB88-vdW and RPBE are single points on those structures. optB88-vdW is close kin to rev-vdW-DF2, so their agreement shows little, and RPBE has no dispersion, so it binds large fragments too weakly. A star marks what is adsorbed. Each fragment is alone in its cell on a clean face, where a film that grows is crowded and rough. Energies are electronic, with no zero-point energy unless they say so. The slab is Mo108N54, with its lowest 108 atoms held, in a cell of 1.62 nm² by 27.5 Å, with a dipole correction. Its k-mesh is 2×2 shifted for structures and 2×2 shifted for energies, which are extrapolated from a Gaussian smearing of 0.2 eV. Each energy had a search for lower electronic states. rev-vdW-DF2's also tested for a magnet, and the other methods have spin only where it found one. Wavenumbers are with the slab held still, so by the reduced mass the stretch of a bond to one of its atoms is too low, by up to about half where that atom is much the lighter. Reactants and products are each at their lowest found, and apart, from runs that aren't among those timed here. Atoms count as bonded within 1.22 times the sum of their covalent radii plus 0.1 Å, and hollows of different stacking aren't told apart.", "search": "The learned potential PET-MAD began 18 scans and 40 guesses with the bonds half made, and refined the lowest, which it also tried at 24 other places. Another learned potential climbed from 32 copies of the lowest tops. DFT tried 3 of the lowest paths, and a lower one may exist. Moves between sites and conformers are taken to be faster than the step. One calculator jumped between all these structures, which is the likely cause of any warning on its trajectory's energy.", "known_errors": ["Against 15 barriers of small molecules on Ru, Rh, Ir and NiAl, derived from measurements (three are those of functionals that match molecular beams, one of them RPBE), the mean absolute error was 0.41 eV (46% of the mean size) in rev-vdW-DF2, 0.50 (55%) in r²SCAN+rVV10, 0.35 (39%) in optB88-vdW and 0.16 (18%) in RPBE. On average rev-vdW-DF2 put the 7 from the gas 0.56 eV (77%) too low, the 5 splittings on the surface 0.29 eV (31%) too low and the 3 recombinations 0.28 eV (22%) too high. In rev-vdW-DF2, 29 differences between them of over 0.2 eV (0.87 on average) were 58% off, and 86% had the right sign. So rev-vdW-DF2 missed our pass mark (0.2 eV and 25%, with differences under 50% off and 85% right in sign). RPBE met it. Trends between faces are barely tested. No measured case had a halogen, a precursor or a large ligand, or was on Mo or a silicide.", "In all 26 whole reactions that were checked against tabulated enthalpies (of metal halides, carbonyls and RuO₄), all four methods put the way from the gaseous precursor to the film too far uphill, by a mean 1.6 to 1.9 eV a molecule (47% to 57% of the mean size). Their spread doesn't show this error, and how it's shared among the steps is unknown.", "A random 162 steps were searched again on PET-MAD alone, about three times as hard and from another seed. In rev-vdW-DF2 its top was over 0.1 eV lower (about 14% of a typical barrier) in 24, and that much higher in 11. Only 10 of the lower ones were converged saddles that lead to the products, and those were at most 0.5 eV lower.", "As a test of the program alone, VASP made r²SCAN+rVV10 single points on the same structures for 1099 steps of smaller fragments without spin. Its barriers differed from our DFT code's by a mean 0.004 eV (0.6% of their mean size), and by at most 0.03."], "outcome": "The top is a saddle that was converged on DFT's forces, with a negative curvature along its mode. DFT relaxations from its two sides gave the structures before and after it. Those could stop at 0.05 eV/Å, so either may be a shelf and no true minimum.", "top_above_the_reactants_eV": {"rev-vdW-DF2": 0.89, "r²SCAN+rVV10": 1.0, "optB88-vdW": 0.87, "RPBE": 1.19, "range": "0.32 eV, 32% of their mean size (0.13 eV without RPBE)"}, "reaction_energy_eV": {"rev-vdW-DF2": 0.18, "r²SCAN+rVV10": 0.36, "optB88-vdW": 0.2, "RPBE": 0.25, "range": "0.18 eV, 73% of their mean size (0.18 eV without RPBE)", "signs": "agree"}, "rates": {"about": "By transition-state theory, at kT/h over the highest in free energy of the top and the two sides, with no tunnelling, diffusion or count of equivalent paths. Where two fragments meet, a constant is per site, and is to be multiplied by both coverages. The adsorbate's atoms vibrate harmonically on a rigid slab, with imaginary modes and those under 50 cm⁻¹ raised to that, which understates the entropy of what is loosely bound.", "°C": [200, 300, 400], "forward": {"rev-vdW-DF2_zero_point_change_to_the_top_eV": -0.04, "rev-vdW-DF2_prefactor_over_the_top_at_300_°C_per_s": "2.3e+12", "log10_rate_constant_per_s": {"rev-vdW-DF2": [3.4, 5.0, 6.1], "r²SCAN+rVV10": [2.2, 4.0, 5.2], "optB88-vdW": [3.6, 5.1, 6.2], "RPBE": [0.1, 2.3, 3.8], "range": [3.5, 2.8, 2.4], "range_without_RPBE": [1.4, 1.1, 1.0]}}, "backward": {"rev-vdW-DF2_zero_point_change_to_the_top_eV": -0.02, "rev-vdW-DF2_prefactor_over_the_top_at_300_°C_per_s": "8.1e+11", "log10_rate_constant_per_s": {"rev-vdW-DF2": [4.6, 5.9, 6.8], "r²SCAN+rVV10": [5.3, 6.5, 7.3], "optB88-vdW": [5.0, 6.2, 7.1], "RPBE": [2.0, 3.8, 5.0], "range": [3.3, 2.7, 2.3], "range_without_RPBE": [0.7, 0.6, 0.5]}}}, "in_rev-vdW-DF2": {"apart": {"Mo((CH3)3CN)2N*": "Mo to 4 Mo and 1 N; N to 1 Mo (×2); N to 2 Mo", "Mo((CH3)3CN)N*": "Mo to 4 Mo; N to 1 Mo (×2)", "(CH3)3CN*": "N to 4 Mo"}, "along_the_path": {"before": {"eV_against_the_top_on_the_structures_mesh": -0.83, "parting_Mo1–N15_Å": 1.94, "bonded": "Mo to 4 Mo; N to 1 Mo (×2); N to 2 Mo"}, "top": {"eV_against_the_top_on_the_structures_mesh": 0.0, "parting_Mo1–N15_Å": 2.76, "bonded": "Mo to 3 Mo; H to 1 Mo; N to 2 Mo (×2); N to 1 Mo"}, "after": {"eV_against_the_top_on_the_structures_mesh": -0.48, "parting_Mo1–N15_Å": 3.62, "bonded": "Mo to 4 Mo; N to 4 Mo; N to 1 Mo; N to 2 Mo"}}, "at_the_top": {"bonds_to_the_slab_Å": {"Mo1–Mo(s)": [2.5, 2.77, 3.05], "H8–Mo(s)": [2.17], "N15–Mo(s)": [2.11, 2.12], "N29–Mo(s)": [2.05], "N30–Mo(s)": [2.09, 2.1]}, "own_bonds_Å": {"C2–C6": 1.53, "C6–C7": 1.54, "C6–C11": 1.54, "C6–N15": 1.48, "C16–C20": 1.53, "C20–C21": 1.54, "C20–C25": 1.54, "Mo1–N29": 1.92, "C20–N29": 1.47, "Mo1–N30": 1.82}, "bader_charge_e": -1.7, "bader_charges_e": {"Mo1": 1.18, "C2": 0.02, "C6": 0.37, "C7": -0.03, "C11": 0.02, "N15": -1.15, "C16": 0.02, "C20": 0.37, "C21": 0.01, "C25": 0.01, "N29": -1.13, "N30": -1.17}, "work_function_eV": {"clean": 4.16, "with_it": 3.41}, "d_band_centre_of_the_bonded_atoms_when_clean_eV": -0.33, "largest_move_of_a_slab_atom_Å": 0.27, "wavenumbers_cm-1": "33 56 60 79 91 98 118 132 160 194 207 212 217 232 239 273 286 287 314 325 330 353 357 372 386 426 429 460 497 504 510 523 626 746 756 773 849 879 880 890 892 918 929 964 969 984 997 1007 1116 1151 1162 1189 1189 1191 1297 1300 1323 1325 1351 1353 1381 1390 1403 1409 1412 1420 1420 1431 1433 1443 1446 1494 2754 2769 2790 2795 2881 2928 2939 2955 2961 2967 2972 2983 2991 3001 3010 3020 3024 3025", "structure_Å": "Mo1 0.00 0.00 1.78; C2 -4.71 -0.64 2.71; H3 -5.12 -0.31 3.67; H4 -5.37 -0.18 1.94; H5 -4.80 -1.73 2.63; C6 -3.25 -0.18 2.54; C7 -3.22 1.35 2.50; H8 -4.02 1.76 1.83; H9 -2.23 1.74 2.20; H10 -3.47 1.80 3.48; C11 -2.48 -0.67 3.78; H12 -2.44 -1.77 3.80; H13 -2.91 -0.29 4.72; H14 -1.42 -0.31 3.75; N15 -2.62 -0.78 1.35; C16 2.26 3.32 2.84; H17 3.02 2.54 2.67; H18 2.24 4.01 1.97; H19 2.56 3.93 3.71; C20 0.87 2.72 3.05; C21 -0.17 3.85 3.14; H22 -0.21 4.41 2.19; H23 -1.18 3.45 3.35; H24 0.09 4.56 3.94; C25 0.87 1.90 4.35; H26 1.60 1.07 4.28; H27 -0.13 1.47 4.54; H28 1.13 2.53 5.21; N29 0.52 1.84 1.92; N30 1.53 -0.86 1.29; Mo(s) -1.42 -0.15 -0.27; Mo(s) 0.80 1.87 -0.11; Mo(s) 0.83 -2.16 -0.20; Mo(s) -3.56 1.98 -0.27; Mo(s) -3.35 -2.11 -0.14; Mo(s) 2.83 -0.26 -0.23"}}, "notes": ["Whatever has over nine atoms other than H is in a wider cell than the rest. Each energy is taken against its own cell's clean slab."], "doubts": ["Some of these results are doubtful; see the notes after them."], "notes_on_the_results": {"doubts": ["Mo((CH3)3CN)2N* had the program's warning on its electronic state: density in vacuum.", "Mo((CH3)3CN)N* had the program's warning on its electronic state: density in vacuum.", "On a rigid slab the saddle has no imaginary mode, so its lowest one is left out of the rates.", "The top had the program's warning on its electronic state: density in vacuum."]}, "run_times": ["a search for a fragment's poses with the learned potential PET-MAD (192 atoms): 1,451 s on 16 vCPUs (AMD EPYC).", "a search for a step's saddles with the learned potential PET-MAD (192 atoms): 3,732 s on 16 vCPUs (Intel Xeon).", "rev-vdW-DF2 search for a saddle and its ends in our DFT code, with the learned potential PET-MAD choosing the steps, 2 runs (192 atoms): 3,242 to 3,717 s each on 16 vCPUs (Intel Xeon).", "rev-vdW-DF2 relaxation of a slab in our DFT code (162 atoms): 446 s on 16 vCPUs (Intel Xeon).", "rev-vdW-DF2 single point on a slab in our DFT code, with a search for lower electronic states, 3 runs (162 to 192 atoms): 73 to 807 s each on 16 vCPUs (AMD EPYC, Intel Xeon).", "r²SCAN+rVV10 single point on a slab in our DFT code, with a search for lower electronic states, 2 runs (162 to 192 atoms): 229 to 491 s each on 16 vCPUs (AMD EPYC).", "optB88-vdW single point on a slab in our DFT code, with a search for lower electronic states, 2 runs (162 to 192 atoms): 88 to 358 s each on 16 vCPUs (Intel Xeon).", "RPBE single point on a slab in our DFT code, with a search for lower electronic states, 2 runs (162 to 192 atoms): 68 to 274 s each on 16 vCPUs (AMD EPYC, Intel Xeon).", "searches for saddles and their ends with a learned potential, and not DFT (192 atoms): 41 s on one shared H100.", "rev-vdW-DF2 force constants of an adsorbate by finite differences in our DFT code, 5 runs (192 atoms): 2,500 to 5,297 s each on 16 vCPUs (AMD EPYC, Intel Xeon)."]}